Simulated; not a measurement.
{"formula": "Na2NpCl5", "space_group": "Cmcm", "property": "band gap", "method": {"name": "HSE06, without phonons or spin–orbit coupling", "program": "dft", "known_error": "We have no test on such magnets, and in our tests on four magnetic dioxides of actinides HSE06 missed the measured gap by 0.3 eV on average."}, "notes": ["Spin–orbit coupling, which is left out, splits a partly filled f shell, and may change this gap markedly.", "Coordinates of k are in the reciprocal axes of the conventional cell.", "The remaining notes are on the crystal's structure and ground state.", "A partly filled 5f shell has several states in r²SCAN, and a calculation can end in one that is up to 0.1 eV per atom above the lowest, with another gap and another ranking of the magnetic orders.", "The ground state's moments on neptunium are the spins alone, without the orbital moments that spin–orbit coupling brings. The real moments on neptunium, and their order, may be quite different, or they may vanish.", "r²SCAN puts the filled 5f levels of neptunium too high and the empty ones too low, so the real gap may be much wider than r²SCAN's, as it was by 1.5 to 2 eV in our tests of three dioxides.", "r²SCAN+rVV10 can choose the wrong magnetic order, or give one to a crystal that really has none."], "caution": "The crystal's structure or ground state is in some doubt; see the notes after the results.", "values": {"band_gap_eV": 3.77, "gap_type": "direct", "valence_top_at": "Γ", "conduction_bottom_at": "Γ", "least_direct_gap_eV": 3.77, "band_gap_with_spin_orbit_eV": null}, "structure": {"cell": {"a": 5.385, "b": 13.178, "c": 13.746}, "sites": [["Na", "8f", 0, 0.147, 0.0518], ["Np", "4c", 0, 0.8027, 0.25], ["Cl", "4c", 0, 0.2461, 0.25], ["Cl", "8f", 0, 0.0458, 0.621], ["Cl", "8f", 0, 0.3139, 0.581]], "relaxed_in": "r²SCAN+rVV10", "starting_structure": "a calculated one from the Alexandria database"}, "ground_state": {"method": "r²SCAN+rVV10", "program": "dft", "energy_above_hull_meV_per_atom": 108, "band_gap_eV": 1.82, "band_gap_with_spin_orbit_eV": 1.76, "magnetic_order": "ferromagnetic", "kind_of_order_is_decided_in_this_method": false}, "notes_on_the_results": {"notes": ["Both edges belong to the majority spin.", "The conduction bands are as low at the zone-boundary point k = (0, 1, 0), to within 0.01 eV.", "HSE06 with spin–orbit coupling isn't set up here for magnets. The change that the coupling makes in r²SCAN+rVV10 would leave a gap of 3.71 eV, but what it does to this partly filled shell there needn't hold in HSE06.", "The remaining notes are on the crystal's structure and ground state.", "The magnetic order is undecided, since the lowest states are too close to rank with confidence."]}, "run_times": {"this_property": ["HSE06 single point with band energies, 2 runs (16 atoms, 24 k-points, bands at 4 k-points, spin-polarised): 4.5 to 4.6 min each on 32 vCPUs (Intel Xeon).", "PBEsol+U single point, 3 runs (16 atoms, 12 k-points, spin-polarised): 32 s to 3.1 min each on 4 vCPUs (Intel Xeon), summing to 4.4 min.", "PBEsol+U search for the lowest filling of the orbitals (16 atoms, 12 k-points, spin-polarised, light settings): 4.2 min on 4 vCPUs (Intel Xeon).", "Together these used 5.4 vCPU-hours."]}}